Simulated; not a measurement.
{"formula": "CrSe3", "space_group": "P2_1/m", "property": "relaxed structure and formation energy", "method": {"name": "r²SCAN+rVV10", "program": "dft", "known_error": "On crystals of molecules or chains in our tests, it missed measured formation enthalpies by 0.07 eV per atom and volumes by 3% on average. Its competing phases and elements may have used any of our builds. Put on one zero, their energies agreed within 0.13 meV per atom in nine of ten, but about one magnetic run in fifty ended in another state."}, "notes": ["The hull is built from a list of measured and predicted phases of these elements, in the same method. Most of those were relaxed by a learned potential and then loosely by DFT, which in a few left the potential's cell as it was.", "In our tests the cohesive energies of 22 transition metals missed by 0.4 eV per atom on average, and a compound carries its elements' errors in proportion.", "A label such as Se1 counts that element's sites, in the structure's order.", "The formation energy is relative to antiferromagnetic bcc Cr and trigonal Se.", "Its gap is called direct or indirect in the zone of the magnetic cell, which is twice as large as the crystal's primitive cell and folds its bands.", "r²SCAN+rVV10 can choose the wrong magnetic order, or give one to a crystal that really has none."], "caution": "Some of these results are doubtful; see the notes after them.", "values": {"formation_energy_eV_per_atom": -0.416, "energy_above_hull_meV_per_atom": 106, "cohesive_energy_eV_per_atom": 3.38, "band_gap_eV": 0.05, "gap_is_direct": false, "least_direct_gap_eV": 0.23, "density_g_per_cm3": 5.27, "volume_Å3_per_atom": 22.75, "magnetic_order": "antiferromagnetic", "kind_of_order_is_decided_in_this_method": false, "net_moment_μB_per_formula_unit": 0.0, "dimensions_of_bonding": 1, "is_polar": false, "nearest_neighbours_Å": {"Se–Se": 2.31, "Cr–Se": 2.5}, "neighbours": {"Cr": "7 Se at 2.50 to 2.59 Å", "Se1": "1 Se at 2.31 Å and 2 Cr at 2.59 Å", "Se2": "3 Cr (2 at 2.50 and 1 at 2.52 Å)", "Se3": "1 Se at 2.31 Å and 2 Cr at 2.55 Å"}, "shortest_distances_of_other_pairs_Å": {"Cr–Cr": 3.48}, "lowest_mixture_of_other_formulas": [{"formula": "Cr2Se3", "space_group": "R-3", "share_of_atoms": 0.625, "formation_energy_eV_per_atom": -0.834, "structure_is_from": "the Materials Project"}, {"formula": "Se", "share_of_atoms": 0.375}], "energy_above_that_mixture_meV_per_atom": 106}, "structure": {"cell": {"a": 6.919, "b": 3.477, "c": 7.61, "beta": 96.18}, "sites": [["Cr", "2e", 0.2029, 0.25, 0.1419], ["Se", "2e", 0.5377, 0.25, 0.7392], ["Se", "2e", 0.8369, 0.25, 0.0944], ["Se", "2e", 0.8294, 0.25, 0.6175]], "relaxed_in": "r²SCAN+rVV10", "before_relaxation": {"source": "a calculated one from the Alexandria database", "space_group": "P2_1/m", "cell": {"a": 6.949, "b": 3.485, "c": 8.566, "beta": 95.51}, "sites": [["Cr", "2e", 0.1976, 0.25, 0.1333], ["Se", "2e", 0.5542, 0.25, 0.7527], ["Se", "2e", 0.8316, 0.25, 0.0765], ["Se", "2e", 0.8567, 0.25, 0.656]]}}, "notes_on_the_results": {"notes": ["DFT reaches this structure both by itself and after a learned potential has taken the relaxation's first steps. No distortion of lower symmetry was looked for, except any that an order of spins or orbitals brings, so the crystal may be unstable against one.", "Through its 7 Se, Cr shares faces with 2 Cr, and edges with 2 Cr.", "The strongest bonds, judged by their lengths, form chains, and the shortest contact between those is Se–Se at 3.47 Å.", "Another structure of this formula, one built by analogy with a form of CrTe₃, in space group P2_1/c, lies 102 meV per atom below the crystal. That structure has a formation energy of −0.518 eV per atom and 22.2 Å³ per atom, and is listed with 32 atoms in its primitive cell. On its own mesh of k-points, that structure's gap is 1.0 eV in r²SCAN+rVV10 (a full calculation may find another magnetic order, and a gap that differs by about 1 eV).", "The magnetic order is undecided, since the lowest states are too close to rank with confidence.", "Calculated moments can open a gap as narrow as this crystal's in one that is really a metal, as r²SCAN's do in TaSe₂, though a real gap may also be wider."]}, "run_times": {"relaxation_and_ground_state": ["The learned potential PET-OMat, first guess at the structure, which DFT may not use (8 atoms): 9 s on 4 vCPUs (AMD EPYC).", "r²SCAN+rVV10 single point, 3 runs (8 atoms): from 12 s (48 k-points, spin-polarised) to 14 s (240 k-points, light settings) on 4 vCPUs (AMD EPYC), summing to 39 s.", "r²SCAN+rVV10 single point, 20 runs (spin-polarised, light settings): from 9 s (8 atoms, 240 k-points) to 32 s (32 atoms, 64 k-points) on 16 vCPUs (AMD EPYC), summing to 5.1 min.", "r²SCAN+rVV10 relaxation, 10 runs (spin-polarised): from 10 s (8 atoms, 80 k-points, 4 steps) to 59 s (16 atoms, 288 k-points, 2 steps) on 16 vCPUs (AMD EPYC), summing to 5.5 min.", "r²SCAN+rVV10 single point with band energies, 2 runs (16 atoms, 252 k-points, spin-polarised): 37 s (bands at 36 k-points) and 49 s (bands at 195 k-points) on 16 vCPUs (AMD EPYC).", "Together these used 3.3 vCPU-hours."]}}